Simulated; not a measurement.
{"material": "amorphous SiO₂/largely crystalline HfO₂ with an oxide layer of 75% W and 25% Ge", "family": "dipole layers between amorphous silica and largely crystalline hafnia", "design": {"dopant": "W", "codopant": "Ge", "share": 25}, "added_cations_1e14_per_cm2": {"Ge": 1.81, "W": 5.44}, "method": "Learned potentials made this structure. NEP89 quenched the two films, and PET-MAD relaxed them, and then, with every mass set to 25 u, melted the middle of the stack at 5000 K, held it at 3200 K for 4.5 ps, cooled it to 1400 K in 9 ps and then to 100 K, and relaxed it. r²SCAN at 500 eV (PAW, Γ point, dipole correction) then relaxed it for up to 12 steps, towards 0.12 eV/Å. Atoms tagged 0 stayed where the potentials put them, and those tagged 2 moved as one body. The undoped stacks' and crystalline oxides' values were calculated beforehand in the DFT code, with the same PAW files. A threshold shift is the vacuum step of a blank, which is the same stack with a layer of HfO₂, less this stack's.", "check_against_measurements": "This method missed its check: for six elements, differences between mean shifts were 0.32 V off, where 0.25 was allowed and predicting no change gives 0.44. That supports a large change's direction, and not its size. The other quantities are unchecked. No measured shift was compared for Ge. No measured shift was compared for W.", "limits": "There is no silicon channel, gate metal or fixed charge, and the layer was put at the interface by hand. The potentials have no explicit long-range electrostatics. PET-MAD's energies favour large dipoles more than r²SCAN's do, so it probably exaggerates differences between layers. The slab's free faces can set its gap. The melt's height is fixed by an assumed volume for each oxide, which the added thickness mostly repeats.", "note": "This is one small glass. Its step scatters from glass to glass by 0.6 to 1.2 V, depending on the layer, so only the mean of many is a prediction. A state's shares are as the DFT code divides it among the atoms, and another division would give other shares.", "zero_of_the_shifts": "The blank only adds HfO₂ to HfO₂, which should shift nothing, yet its vacuum step lies 0.26 ± 0.05 V from that of the stack with no layer, for an unknown cause. So the zero of these shifts is unsure by about that much, and those from the blank were mostly more negative than the measured ones.", "threshold_shift_of_all_cells_V": {"mean": -0.291, "standard_error": 0.09, "cells": 120, "mean_from_the_stack_with_no_layer": -0.028}, "r2SCAN": {"vacuum_step_hafnia_less_silica_eV": -0.633, "slab_gap_eV": 2.119, "highest_filled_state_shares": {"Si": 0.0, "O": 0.94, "Hf": 0.06, "Ge": 0.0, "W": 0.0}, "lowest_empty_state_shares": {"Si": 0.02, "O": 0.38, "Hf": 0.0, "Ge": 0.01, "W": 0.59}, "threshold_shift_V": -0.527, "largest_force_left_eV_per_angstrom": 0.072, "dopants": {"Ge": {"effective_coordination_number": 3.97, "oxygen_bond_angstrom": 1.76, "share_of_its_oxygens_on_Si": 0.38, "share_of_its_oxygens_on_Hf": 0.0}, "W": {"effective_coordination_number": 4.59, "oxygen_bond_angstrom": 1.834, "share_of_its_oxygens_on_Si": 0.32, "share_of_its_oxygens_on_Hf": 0.36}}, "Si_O_Si_bridges": 42, "oxygens_on_one_Si": 14, "O_O_bonds": 0}, "structure_from_the_learned_potentials": {"cell_angstrom": [10.5, 10.5, 31.0], "elements": "Si Si O O Si O Si O Si Si O O O O O O Si O O Si O O Si O O O O O Si O O O O Si O O Si Si O O Si O Si Si O O Si Si O O O O O O Si O O O O O O O Si O O Si O Si Si O O Si O O O O O O Hf O Hf O O O Hf O O O O O O O Hf O O Hf O O O Hf O Hf Hf Hf Hf O Hf O Hf Hf O Hf O O O O O Hf O O Hf Hf O O Hf Hf O O O O O O O O O Hf Hf O O O Hf O Hf Hf Ge Ge W W O O O O W O O O O O O O O W O O O O O O W O O O O W", "tags": "010100001110000111011110010011111110011000011100010101100011100111101110222111122111211111221222111121221221211221212112212121111211122211211112111111111111111111111111111111", "positions_angstrom": [[4.026, 0.804, 6.296], [8.362, 1.689, 12.144], [7.85, 9.579, 5.45], [7.612, 6.717, 10.221], [6.425, 9.243, 6.208], [7.815, 1.216, 8.664], [9.622, 6.257, 6.125], [5.628, 2.714, 8.943], [5.452, 9.112, 10.492], [2.606, 2.577, 10.922], [0.004, 5.349, 12.387], [0.784, 2.546, 5.605], [5.471, 4.987, 5.656], [0.204, 5.222, 5.425], [9.85, 6.064, 7.744], [5.416, 7.877, 9.408], [6.513, 1.528, 9.664], [3.446, 1.568, 11.835], [6.724, 6.075, 7.717], [6.324, 6.517, 9.235], [10.396, 4.468, 9.914], [3.545, 3.72, 10.305], [10.466, 4.001, 11.479], [9.876, 7.841, 5.778], [8.093, 5.905, 5.616], [6.434, 8.617, 11.69], [2.8, 4.302, 5.544], [1.184, 4.244, 7.618], [7.512, 7.406, 11.699], [5.661, 0.133, 9.925], [1.298, 6.688, 9.139], [1.998, 1.732, 9.687], [7.65, 1.43, 13.6], [4.708, 4.022, 9.235], [5.524, 5.255, 9.854], [3.598, 0.368, 7.83], [8.024, 10.09, 8.574], [1.386, 8.185, 9.855], [4.362, 7.559, 20.114], [4.524, 2.376, 6.14], [1.084, 0.961, 5.908], [5.212, 10.276, 5.824], [9.383, 9.387, 6.02], [9.27, 9.385, 11.161], [9.241, 3.044, 11.922], [9.791, 9.47, 14.818], [1.238, 4.073, 6.006], [2.177, 0.593, 8.618], [4.113, 4.438, 7.797], [6.895, 9.557, 14.65], [6.049, 7.687, 5.809], [4.087, 9.126, 11.356], [2.629, 0.649, 5.428], [8.114, 9.462, 10.019], [4.616, 8.095, 18.417], [6.734, 9.429, 7.81], [9.28, 9.691, 7.625], [1.032, 0.646, 7.496], [7.121, 1.915, 11.105], [1.374, 3.231, 11.702], [5.084, 0.67, 13.622], [10.432, 10.447, 5.327], [4.257, 4.004, 6.24], [6.182, 1.147, 15.949], [1.3, 1.314, 16.357], [3.526, 0.942, 13.323], [2.111, 9.492, 9.198], [0.467, 5.274, 8.638], [6.497, 0.634, 14.412], [8.882, 8.147, 12.145], [0.002, 8.874, 10.306], [6.55, 6.152, 6.123], [5.557, 9.775, 24.861], [8.023, 8.356, 23.519], [3.007, 9.898, 24.974], [1.324, 5.98, 16.724], [1.969, 7.191, 13.744], [0.278, 1.238, 22.889], [2.945, 3.376, 19.385], [0.03, 9.926, 25.017], [9.858, 1.352, 24.664], [2.022, 7.817, 11.319], [0.337, 8.21, 23.055], [3.297, 3.9, 17.265], [9.626, 4.689, 24.532], [1.576, 8.971, 16.267], [0.472, 10.014, 18.828], [9.788, 3.085, 20.828], [1.97, 1.515, 19.154], [6.838, 6.325, 21.252], [3.118, 6.556, 24.902], [8.047, 4.504, 23.348], [5.312, 0.979, 20.958], [0.622, 3.015, 24.811], [8.491, 6.381, 24.992], [6.778, 9.96, 23.291], [4.046, 9.976, 21.23], [0.144, 1.79, 13.847], [5.449, 4.924, 22.886], [2.058, 0.0, 17.705], [5.586, 1.299, 23.056], [6.203, 8.208, 20.7], [4.262, 8.238, 24.413], [1.952, 3.011, 23.285], [9.011, 9.59, 18.799], [2.774, 8.265, 22.998], [1.663, 9.961, 23.368], [4.204, 6.492, 12.443], [4.314, 1.052, 24.665], [0.521, 1.255, 20.589], [1.643, 6.656, 21.152], [9.684, 8.031, 24.569], [0.431, 6.441, 24.873], [5.578, 8.183, 22.729], [2.852, 4.803, 23.058], [4.273, 2.619, 20.742], [5.839, 1.742, 25.673], [5.65, 4.383, 20.915], [1.395, 10.019, 21.303], [8.709, 2.961, 25.373], [6.988, 6.33, 23.475], [0.453, 4.87, 20.769], [8.097, 0.871, 23.944], [0.296, 4.86, 22.855], [4.381, 4.939, 24.567], [7.764, 6.208, 18.915], [5.103, 8.946, 16.826], [9.596, 5.637, 19.603], [4.473, 8.325, 14.096], [3.538, 3.016, 24.736], [6.856, 10.094, 21.312], [6.111, 7.29, 18.561], [4.037, 0.753, 17.545], [5.61, 6.768, 24.849], [2.792, 1.147, 23.144], [1.745, 6.465, 23.304], [8.156, 2.629, 19.793], [1.248, 4.398, 18.958], [6.07, 4.294, 25.353], [1.719, 3.099, 21.193], [10.091, 4.599, 17.585], [8.177, 8.154, 19.842], [2.683, 8.507, 20.694], [6.899, 2.809, 24.434], [0.872, 5.77, 13.839], [5.766, 8.401, 15.292], [5.835, 0.391, 17.653], [3.047, 5.536, 16.598], [2.676, 9.99, 13.297], [5.528, 4.205, 13.631], [3.915, 5.773, 15.058], [1.79, 4.395, 14.415], [1.14, 2.522, 15.003], [9.281, 0.367, 11.8], [6.27, 1.557, 18.985], [6.993, 6.287, 12.738], [2.891, 1.98, 14.364], [9.549, 8.23, 17.281], [3.855, 6.751, 17.607], [6.278, 6.739, 15.209], [9.132, 3.018, 18.134], [5.41, 5.894, 13.683], [7.592, 10.205, 17.575], [7.024, 4.397, 19.4], [3.048, 8.895, 18.651], [9.085, 0.751, 20.022], [5.47, 9.593, 19.072], [6.769, 2.667, 21.318], [3.147, 8.261, 12.731], [8.521, 5.698, 17.209], [4.131, 4.891, 19.794], [10.194, 6.658, 14.815], [10.458, 3.604, 15.89], [10.497, 8.255, 15.767]]}, "structure_after_r2SCAN": {"cell_angstrom": [10.5, 10.5, 31.0], "elements": "Si Si O O Si O Si O Si Si O O O O O O Si O O Si O O Si O O O O O Si O O O O Si O O Si Si O O Si O Si Si O O Si Si O O O O O O Si O O O O O O O Si O O Si O Si Si O O Si O O O O O O Hf O Hf O O O Hf O O O O O O O Hf O O Hf O O O Hf O Hf Hf Hf Hf O Hf O Hf Hf O Hf O O O O O Hf O O Hf Hf O O Hf Hf O O O O O O O O O Hf Hf O O O Hf O Hf Hf Ge Ge W W O O O O W O O O O O O O O W O O O O O O W O O O O W", "tags": "010100001110000111011110010011111110011000011100010101100011100111101110222111122111211111221222111121221221211221212112212121111211122211211112111111111111111111111111111111", "positions_angstrom": [[4.026, 0.804, 6.296], [8.361, 1.756, 12.153], [7.85, 9.579, 5.45], [7.594, 6.726, 10.249], [6.425, 9.243, 6.208], [7.815, 1.216, 8.664], [9.622, 6.257, 6.125], [5.628, 2.714, 8.943], [5.441, 9.131, 10.472], [2.603, 2.571, 10.934], [0.025, 5.404, 12.393], [0.784, 2.546, 5.605], [5.471, 4.987, 5.656], [0.204, 5.222, 5.425], [9.85, 6.064, 7.744], [5.416, 7.884, 9.4], [6.523, 1.542, 9.664], [3.445, 1.57, 11.856], [6.724, 6.075, 7.717], [6.323, 6.519, 9.241], [10.4, 4.486, 9.92], [3.544, 3.709, 10.303], [10.48, 4.045, 11.495], [9.876, 7.841, 5.778], [8.093, 5.905, 5.616], [6.43, 8.669, 11.669], [2.8, 4.302, 5.544], [1.184, 4.244, 7.618], [7.503, 7.458, 11.711], [5.668, 0.148, 9.912], [1.281, 6.703, 9.159], [2.005, 1.723, 9.693], [7.661, 1.562, 13.618], [4.706, 4.02, 9.237], [5.514, 5.259, 9.85], [3.598, 0.368, 7.83], [8.024, 10.09, 8.574], [1.395, 8.196, 9.889], [4.549, 7.822, 20.276], [4.524, 2.376, 6.14], [1.084, 0.961, 5.908], [5.212, 10.276, 5.824], [9.383, 9.387, 6.02], [9.284, 9.437, 11.194], [9.237, 3.104, 11.916], [10.235, 9.494, 14.534], [1.238, 4.073, 6.006], [2.177, 0.593, 8.618], [4.113, 4.438, 7.797], [6.967, 9.701, 14.695], [6.049, 7.687, 5.809], [4.081, 9.148, 11.34], [2.629, 0.649, 5.428], [8.157, 9.48, 10.019], [4.809, 8.336, 18.574], [6.734, 9.429, 7.81], [9.28, 9.691, 7.625], [1.032, 0.646, 7.496], [7.121, 1.942, 11.104], [1.361, 3.227, 11.692], [5.124, 0.762, 13.679], [10.432, 10.447, 5.327], [4.257, 4.004, 6.24], [6.257, 1.318, 15.994], [1.396, 1.426, 16.444], [3.563, 0.978, 13.357], [2.112, 9.488, 9.19], [0.467, 5.274, 8.638], [6.538, 0.772, 14.47], [8.869, 8.195, 12.159], [0.054, 8.942, 10.39], [6.55, 6.152, 6.123], [5.753, 10.01, 24.998], [8.218, 8.591, 23.656], [3.203, 10.134, 25.112], [1.505, 6.209, 16.878], [1.957, 7.304, 13.799], [0.467, 1.494, 23.027], [3.101, 3.538, 19.492], [0.226, 10.161, 25.155], [10.054, 1.587, 24.802], [2.05, 7.809, 11.346], [0.526, 8.435, 23.193], [3.47, 4.087, 17.421], [9.821, 4.924, 24.669], [1.804, 9.104, 16.326], [0.711, 9.962, 18.888], [9.95, 3.309, 20.96], [2.027, 1.699, 19.262], [7.047, 6.577, 21.388], [3.314, 6.791, 25.039], [8.242, 4.739, 23.485], [5.494, 1.191, 21.088], [0.818, 3.25, 24.948], [8.687, 6.617, 25.13], [6.974, 10.195, 23.429], [4.207, 10.222, 21.349], [0.046, 2.009, 14.052], [5.65, 5.143, 23.015], [2.212, 0.164, 17.794], [5.782, 1.535, 23.193], [6.404, 8.446, 20.834], [4.457, 8.473, 24.55], [2.147, 3.246, 23.423], [9.237, 9.787, 18.808], [2.97, 8.5, 23.136], [1.859, 10.197, 23.505], [4.21, 6.572, 12.528], [4.509, 1.287, 24.802], [0.68, 1.524, 20.786], [1.819, 6.886, 21.286], [9.88, 8.266, 24.707], [0.627, 6.676, 25.011], [5.768, 8.432, 22.865], [3.048, 5.038, 23.195], [4.45, 2.823, 20.841], [6.035, 1.977, 25.81], [5.784, 4.584, 21.041], [1.566, 10.264, 21.447], [8.905, 3.196, 25.511], [7.183, 6.565, 23.612], [0.651, 5.114, 20.912], [8.293, 1.107, 24.081], [0.499, 5.08, 22.993], [4.577, 5.174, 24.704], [7.934, 6.428, 19.091], [5.266, 9.171, 16.933], [9.768, 5.867, 19.781], [4.593, 8.309, 14.149], [3.734, 3.251, 24.873], [7.051, 10.332, 21.441], [6.29, 7.518, 18.715], [4.189, 0.995, 17.698], [5.806, 7.003, 24.986], [2.987, 1.382, 23.281], [1.941, 6.701, 23.441], [8.327, 2.845, 19.91], [1.422, 4.618, 19.102], [6.266, 4.53, 25.49], [1.903, 3.318, 21.322], [10.267, 4.864, 17.746], [8.38, 8.41, 19.893], [2.826, 8.759, 20.793], [7.095, 3.044, 24.571], [0.894, 5.822, 13.86], [5.838, 8.57, 15.384], [6.0, 0.62, 17.752], [3.219, 5.755, 16.822], [2.794, 9.991, 13.363], [5.579, 4.388, 13.893], [3.902, 5.915, 15.198], [1.828, 4.423, 14.28], [1.212, 2.658, 15.093], [9.268, 0.425, 11.825], [6.434, 1.795, 19.078], [6.972, 6.394, 12.801], [2.889, 2.007, 14.372], [9.682, 8.617, 17.094], [4.082, 6.984, 17.752], [6.342, 6.885, 15.348], [9.248, 3.318, 18.25], [5.448, 6.074, 13.845], [7.766, 10.507, 17.654], [7.162, 4.622, 19.547], [3.256, 9.114, 18.764], [9.338, 0.98, 20.011], [5.666, 9.829, 19.179], [6.942, 2.886, 21.436], [3.196, 8.264, 12.74], [8.724, 6.008, 17.386], [4.232, 5.094, 19.944], [10.306, 6.668, 14.95], [10.752, 3.816, 16.118], [10.766, 8.38, 15.699]]}, "run_times": ["melt and quench of 2 cells with the learned potential PET-MAD, 64 runs (174 atoms): 2,269 to 6,109 s each on 4 vCPUs (AMD EPYC, Intel Xeon).", "r²SCAN relaxation, 127 runs (174 atoms): 127 to 1,361 s each on 16 vCPUs (AMD EPYC, Intel Xeon).", "HSE06 single point, 4 runs (174 atoms): 421 to 807 s each on 16 vCPUs (AMD EPYC, Intel Xeon)."]}